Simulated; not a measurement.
{"step": "cyclo[C(C(C)(CH3))CCC(CH)CHCH]* + O* → cyclo[C(C(C)(CH3))CCC(C)CHCH]* + OH*", "face": "Ru(0001)", "about": "Part of a network of reactions for the thermal atomic layer deposition of Ru on itself. The slab was cut from the crystal at rev-vdW-DF2's lattice (a = 2.711, c = 4.276 Å), and is 6.4 Å thick, with its lowest 50% of atoms held. In rev-vdW-DF2's tests of this slab with Cl, CO and an adatom, a finer k-mesh than the energies' moved an energy of adsorption by up to 0.01 eV (0.5%), a wider cell (where the site was the same) by 0.01 eV (0.6%), and more held layers by 0.07 eV (3.3%), where the percentages are of those energies' mean size.", "method": "Plane-wave PAW DFT in our DFT code. rev-vdW-DF2 made the structures and vibrations, from starts that learned potentials proposed, and r²SCAN+rVV10, optB88-vdW and RPBE are single points on those structures. optB88-vdW is close kin to rev-vdW-DF2, so their agreement shows little, and RPBE has no dispersion, so it binds large fragments too weakly. A star marks what is adsorbed. Each fragment is alone in its cell on a clean face, where a film that grows is crowded and rough. Energies are electronic, with no zero-point energy unless they say so. The slab is Ru100, with its lowest 50 atoms held, in a cell of 1.59 nm² by 25 Å, with a dipole correction. Its k-mesh is 2×2 shifted for structures and 3×3 shifted for energies, which are extrapolated from a Gaussian smearing of 0.2 eV. Each energy had a search for lower electronic states. rev-vdW-DF2's also tested for a magnet, and the other methods have spin only where it found one. Wavenumbers are with the slab held still, so by the reduced mass the stretch of a bond to one of its atoms is too low, by up to about half where that atom is much the lighter. Reactants and products are each at their lowest found, and apart, from runs that aren't among those timed here. Atoms count as bonded within 1.22 times the sum of their covalent radii plus 0.1 Å, and hollows of different stacking aren't told apart.", "search": "The learned potential PET-MAD began 18 scans and 40 guesses with the bonds half made, and refined the lowest, which it also tried at 24 other places. Another learned potential climbed from 32 copies of the lowest tops. DFT tried 3 of the lowest paths, and a lower one may exist. Moves between sites and conformers are taken to be faster than the step. One calculator jumped between all these structures, which is the likely cause of any warning on its trajectory's energy.", "known_errors": ["Against 15 barriers of small molecules on Ru, Rh, Ir and NiAl, derived from measurements (three are those of functionals that match molecular beams, one of them RPBE), the mean absolute error was 0.41 eV (46% of the mean size) in rev-vdW-DF2, 0.50 (55%) in r²SCAN+rVV10, 0.35 (39%) in optB88-vdW and 0.16 (18%) in RPBE. On average rev-vdW-DF2 put the 7 from the gas 0.56 eV (77%) too low, the 5 splittings on the surface 0.29 eV (31%) too low and the 3 recombinations 0.28 eV (22%) too high. In rev-vdW-DF2, 29 differences between them of over 0.2 eV (0.87 on average) were 58% off, and 86% had the right sign. So rev-vdW-DF2 missed our pass mark (0.2 eV and 25%, with differences under 50% off and 85% right in sign). RPBE met it. Trends between faces are barely tested. No measured case had a halogen, a precursor or a large ligand, or was on Mo or a silicide.", "A random 162 steps were searched again on PET-MAD alone, about three times as hard and from another seed. In rev-vdW-DF2 its top was over 0.1 eV lower (about 14% of a typical barrier) in 24, and that much higher in 11. Only 10 of the lower ones were converged saddles that lead to the products, and those were at most 0.5 eV lower.", "As a test of the program alone, VASP made r²SCAN+rVV10 single points on the same structures for 1099 steps of smaller fragments without spin. Its barriers differed from our DFT code's by a mean 0.004 eV (0.6% of their mean size), and by at most 0.03."], "outcome": "The top is a saddle that was converged on DFT's forces, with a negative curvature along its mode. DFT relaxations from its two sides gave the structures before and after it. Those could stop at 0.05 eV/Å, so either may be a shelf and no true minimum.", "top_above_the_reactants_eV": {"rev-vdW-DF2": 1.74, "r²SCAN+rVV10": 1.84, "optB88-vdW": 1.78, "RPBE": 1.69, "range": "0.15 eV, 9% of their mean size (0.10 eV without RPBE)"}, "reaction_energy_eV": {"rev-vdW-DF2": 0.68, "r²SCAN+rVV10": 0.7, "optB88-vdW": 0.69, "RPBE": 0.62, "range": "0.08 eV, 12% of their mean size (0.02 eV without RPBE)", "signs": "agree"}, "rates": {"about": "By transition-state theory, at kT/h over the highest in free energy of the top and the two sides, with no tunnelling, diffusion or count of equivalent paths. Where two fragments meet, a constant is per site, and is to be multiplied by both coverages. The adsorbate's atoms vibrate harmonically on a rigid slab, with imaginary modes and those under 50 cm⁻¹ raised to that, which understates the entropy of what is loosely bound.", "°C": [200, 300, 400], "forward": {"rev-vdW-DF2_zero_point_change_to_the_top_eV": -0.15, "rev-vdW-DF2_prefactor_over_the_top_at_300_°C_per_s": "2.4e+13", "log10_rate_constant_per_s": {"rev-vdW-DF2": [-3.7, -0.6, 1.5], "r²SCAN+rVV10": [-4.7, -1.5, 0.8], "optB88-vdW": [-4.0, -0.9, 1.3], "RPBE": [-3.1, -0.2, 1.9], "range": [1.6, 1.3, 1.1], "range_without_RPBE": [1.0, 0.9, 0.7]}}, "backward": {"rev-vdW-DF2_zero_point_change_to_the_top_eV": -0.13, "rev-vdW-DF2_prefactor_over_the_top_at_300_°C_per_s": "5.0e+12", "log10_rate_constant_per_s": {"rev-vdW-DF2": [2.8, 4.6, 5.8], "r²SCAN+rVV10": [1.9, 3.8, 5.2], "optB88-vdW": [2.5, 4.3, 5.6], "RPBE": [2.7, 4.5, 5.7], "range": [0.9, 0.8, 0.6], "range_without_RPBE": [0.9, 0.8, 0.6]}}}, "in_rev-vdW-DF2": {"apart": {"cyclo[C(C(C)(CH3))CCC(CH)CHCH]*": "C to 3 Ru; C to 1 Ru (×2); C to 2 Ru (×3)", "O*": "O to 3 Ru", "cyclo[C(C(C)(CH3))CCC(C)CHCH]*": "C to 3 Ru (×2); C to 1 Ru (×2); C to 2 Ru", "OH*": "O to 3 Ru"}, "along_the_path": {"before": {"eV_against_the_top_on_the_structures_mesh": -1.69, "parting_C11–H12_Å": 1.1, "forming_H12–O17_Å": 3.0, "bonded": "C to 3 Ru; C to 1 Ru (×2); C to 2 Ru (×2); O to 3 Ru"}, "top": {"eV_against_the_top_on_the_structures_mesh": 0.0, "parting_C11–H12_Å": 1.5, "forming_H12–O17_Å": 1.25, "bonded": "C to 3 Ru (×2); C to 1 Ru (×2); C to 2 Ru; H to 1 Ru; O to 3 Ru"}, "after": {"eV_against_the_top_on_the_structures_mesh": -0.92, "parting_C11–H12_Å": 4.17, "forming_H12–O17_Å": 0.97, "bonded": "C to 3 Ru (×2); C to 1 Ru (×2); C to 2 Ru; O to 3 Ru"}}, "at_the_top": {"bonds_to_the_slab_Å": {"C1–Ru(s)": [1.94, 2.08, 2.1], "C8–Ru(s)": [2.02], "C9–Ru(s)": [2.07, 2.21], "C10–Ru(s)": [2.39], "C11–Ru(s)": [2.0, 2.11, 2.21], "H12–Ru(s)": [1.95], "O17–Ru(s)": [2.04, 2.12, 2.21]}, "own_bonds_Å": {"C1–C2": 1.42, "C2–C3": 1.49, "C2–C7": 1.42, "C7–C8": 1.43, "C8–C9": 1.4, "C9–C10": 1.46, "C10–C11": 1.43, "C10–C13": 1.44, "C7–C15": 1.44, "C13–C15": 1.37, "H12–O17": 1.25}, "bader_charge_e": -1.89, "bader_charges_e": {"C1": -0.48, "C2": 0.0, "C3": 0.03, "C7": 0.0, "C8": -0.19, "C9": -0.27, "C10": -0.03, "C11": -0.56, "C13": -0.01, "C15": -0.01, "O17": -0.94}, "work_function_eV": {"clean": 5.29, "with_it": 4.71}, "d_band_centre_of_the_bonded_atoms_when_clean_eV": -1.46, "largest_move_of_a_slab_atom_Å": 0.21, "wavenumbers_cm-1": "1562i 73 103 124 142 187 229 258 281 318 329 340 347 364 420 438 448 491 537 574 584 620 646 698 752 776 849 866 921 957 981 988 1043 1097 1202 1234 1274 1302 1339 1347 1357 1382 1410 1426 1443 1494 2927 2984 3007 3077 3094", "structure_Å": "C1 0.00 0.00 1.31; C2 -0.46 -0.10 2.64; C3 -0.34 -1.33 3.48; H4 0.31 -1.13 4.35; H5 -1.32 -1.65 3.87; H6 0.10 -2.16 2.91; C7 -1.12 1.10 3.01; C8 -1.00 2.09 1.99; C9 -2.04 2.98 1.72; C10 -3.32 2.62 2.31; C11 -4.41 2.82 1.40; H12 -5.85 2.65 1.77; C13 -3.34 1.86 3.53; H14 -4.28 1.78 4.09; C15 -2.22 1.17 3.92; H16 -2.26 0.53 4.80; O17 -7.05 2.73 1.43; Ru(s) -1.57 -0.63 0.06; Ru(s) 1.31 -0.65 0.04; Ru(s) -0.12 1.76 0.20; Ru(s) -2.95 1.79 0.09; Ru(s) -1.56 4.16 0.09; Ru(s) -5.62 1.72 0.07; Ru(s) -4.28 4.28 0.03; Ru(s) -8.35 1.77 0.06; Ru(s) -7.01 4.23 0.04"}}, "notes": ["Whatever has over nine atoms other than H is in a wider cell than the rest. Each energy is taken against its own cell's clean slab."], "run_times": ["a search for a fragment's poses with the learned potential PET-MAD (116 atoms): 1,350 s on 16 vCPUs (AMD EPYC).", "a search for a step's saddles with the learned potential PET-MAD (117 atoms): 2,633 s on 16 vCPUs (AMD EPYC).", "rev-vdW-DF2 search for a saddle and its ends in our DFT code, with the learned potential PET-MAD choosing the steps, 2 runs (117 atoms): 2,385 to 2,913 s each on 16 vCPUs (AMD EPYC, Intel Xeon).", "rev-vdW-DF2 relaxation of a slab in our DFT code (100 atoms): 82 s on 16 vCPUs (AMD EPYC).", "rev-vdW-DF2 single point on a slab in our DFT code, with a search for lower electronic states, 3 runs (100 to 117 atoms): 47 to 1,123 s each on 16 vCPUs (AMD EPYC).", "r²SCAN+rVV10 single point on a slab in our DFT code, with a search for lower electronic states, 2 runs (100 to 117 atoms): 266 to 488 s each on 16 vCPUs (AMD EPYC).", "optB88-vdW single point on a slab in our DFT code, with a search for lower electronic states, 2 runs (100 to 117 atoms): 78 to 166 s each on 16 vCPUs (AMD EPYC).", "RPBE single point on a slab in our DFT code, with a search for lower electronic states, 2 runs (100 to 117 atoms): 54 to 131 s each on 16 vCPUs (AMD EPYC).", "searches for saddles and their ends with a learned potential, and not DFT (117 atoms): 20 s on one shared H100.", "rev-vdW-DF2 force constants of an adsorbate by finite differences in our DFT code, 3 runs (117 atoms): 1,601 to 2,062 s each on 16 vCPUs (AMD EPYC)."]}